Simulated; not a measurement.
{"material": "amorphous Cu₃₄Zr₂₃P₂₂Fe₂₁", "nominal_atomic_percent": {"Cu": 34.0, "Fe": 21.0, "P": 22.0, "Zr": 23.0}, "how_its_cells_were_made": "The learned potential PET-OMat-S 1.0 cooled 6 melts of about 100 atoms (starting temperature 1900 to 2100 K) at 20 to 23 K/ps, with its pressure corrected to DFT's, to 45% of their starting temperature, and then to 300 K in a few ps. VASP, in r²SCAN at one k-point, with collinear spin from a ferromagnetic start, then relaxed each glass's atoms and volume at 0 K. So fast a quench leaves more disorder than a real glass has, and the composition may really crystallise or unmix.", "cell": "Number 4 of 6. One cell's values scatter about the glass's.", "atoms_in_the_cell": {"Cu": 34, "Fe": 21, "P": 22, "Zr": 23}, "structure": {"method": "A learned potential's quench, relaxed in r²SCAN by VASP.", "cubic_cell_side_angstrom": 11.299, "positions_angstrom": {"Cu": [[2.76, 6.35, 2.78], [9.41, 1.04, 0.27], [5.0, 5.33, 2.81], [10.22, 9.08, 10.38], [11.15, 9.2, 8.11], [2.27, 6.55, 5.43], [4.71, 2.85, 3.0], [9.04, 8.97, 2.59], [3.17, 4.21, 1.17], [0.09, 10.25, 3.57], [11.15, 6.04, 6.17], [10.53, 10.34, 1.08], [7.09, 4.01, 2.73], [4.55, 6.57, 4.82], [0.84, 8.76, 5.75], [4.79, 7.8, 2.43], [0.15, 1.08, 2.0], [1.65, 10.4, 1.33], [4.15, 3.01, 7.92], [2.41, 2.12, 9.82], [0.8, 4.31, 4.61], [9.68, 4.75, 1.5], [4.57, 2.91, 10.66], [0.92, 5.09, 2.24], [3.49, 6.64, 8.78], [8.83, 2.5, 2.17], [5.47, 4.94, 8.84], [3.34, 4.47, 4.49], [1.94, 1.45, 7.52], [1.42, 7.31, 7.58], [0.42, 6.84, 4.03], [3.13, 1.55, 1.09], [2.07, 2.85, 3.0], [4.18, 5.36, 6.81]], "Fe": [[8.08, 0.05, 6.66], [2.21, 10.98, 5.58], [6.6, 10.07, 2.87], [10.05, 1.58, 4.33], [6.51, 1.93, 7.06], [2.92, 4.51, 9.83], [9.52, 1.48, 7.92], [8.74, 10.52, 9.0], [6.19, 9.97, 8.11], [10.7, 2.99, 6.44], [7.19, 8.53, 9.84], [10.15, 4.89, 10.23], [4.49, 10.69, 4.51], [0.21, 2.91, 8.8], [2.0, 6.2, 0.09], [2.46, 0.39, 3.34], [7.0, 9.67, 5.35], [1.03, 5.63, 9.29], [8.72, 0.11, 2.39], [8.05, 10.02, 0.42], [7.83, 1.38, 9.63]], "P": [[5.55, 11.29, 6.4], [8.14, 5.99, 5.99], [11.0, 3.21, 2.71], [8.99, 10.63, 4.47], [6.68, 8.3, 1.28], [8.11, 9.06, 7.37], [1.8, 10.44, 7.8], [4.71, 8.55, 9.28], [5.47, 4.02, 1.08], [9.69, 2.6, 10.03], [10.72, 4.8, 7.93], [6.57, 10.91, 10.18], [2.59, 0.01, 10.77], [1.18, 1.91, 5.33], [7.31, 6.14, 9.6], [8.46, 2.42, 5.96], [4.81, 0.54, 2.65], [2.92, 8.12, 1.14], [6.15, 2.73, 9.08], [11.12, 6.98, 10.63], [5.25, 8.59, 4.58], [9.67, 6.77, 2.9]], "Zr": [[4.65, 10.03, 0.5], [6.94, 1.25, 4.19], [2.58, 8.95, 3.71], [0.34, 7.93, 1.62], [6.54, 1.33, 0.91], [1.89, 4.15, 7.09], [7.63, 3.98, 11.04], [5.1, 6.52, 11.22], [2.06, 8.75, 9.99], [6.15, 4.19, 5.41], [0.17, 0.3, 9.78], [0.63, 3.37, 0.17], [7.13, 6.91, 3.66], [8.75, 7.04, 0.39], [9.54, 8.22, 5.31], [9.28, 4.39, 4.34], [8.23, 4.12, 7.94], [4.38, 0.43, 8.87], [9.52, 7.12, 8.39], [3.77, 8.99, 6.77], [6.28, 7.18, 7.25], [3.88, 1.88, 5.41], [10.9, 11.24, 6.36]]}}, "density": {"method": "The volume that VASP's r²SCAN gave after the learned potential's quench.", "known_error": "Against 31 measured amorphous metals it was 3% high on average, and its root-mean-square error in a change was 9%.", "g_per_cm3": 7.04}}